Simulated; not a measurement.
{"formula": "Sc2WO6", "space_group": "P4_2/mnm", "property": "point defect", "of": {"defect": "Sc on W's site"}, "method": {"name": "HSE06 supercell at one k-point, with the atoms held where r²SCAN left them after a search in PBEsol, and corrected for its size", "program": "VASP 6.6.1, with our DFT code for the band gap and the permittivities, and pydefect 0.10.1 for the correction", "known_error": "This sort of defect wasn't checked systematically, but donors' levels deeper than 0.1 eV were 0.3 eV from measured ones on average, and anion vacancies' 0.5 eV; it binds localised holes less deeply than our study in r²SCAN, by up to 2 eV in the widest gaps."}, "notes": ["Charges from −1 to −3 were calculated, in a supercell of 72 atoms whose images lie 9.5 Å apart. There, at one mean-value k-point, away from Γ, VASP relaxed ten defect structures with PBEsol, and then, with r²SCAN, the best at each charge that the defect held. A relaxation stops, often at its first step in the second functional, once it is predicted to gain under 4 meV more in the first or 8 meV in the second, and that gain is counted. One that runs out of steps may have up to 50 meV left. The size correction (after Kumagai and Oba) uses a static permittivity of 34.", "Where Sc has a partly filled d or f shell, its levels are less sure, since its structures and spins come from semilocal functionals, and a hybrid too can misplace such a shell.", "Each charge's spin was chosen at a k-point that splits degenerate levels, and in PBEsol unless another came close there, so a higher one may be the true one. Only the nearest neighbours are listed, so longer bonds may be left out.", "In such a compound of W, HSE06's gap may be too wide as well as too narrow, and the levels' depths err with it.", "The remaining notes are on the crystal's structure and ground state.", "The gap in r²SCAN is typically 20 to 30% too narrow, by our tests.", "With spin–orbit coupling a gap in r²SCAN is usually too narrow, so it needn't be nearer the real one than the gap without."], "caution": "Some of these results are doubtful; see the notes after them.", "structure": {"cell": {"a": 4.755, "c": 9.333}, "sites": [["Sc", "4e", 0, 0, 0.3336], ["W", "2a", 0, 0, 0], ["O", "4f", 0.2875, 0.2875, 0], ["O", "8j", 0.3102, 0.3102, 0.347]], "relaxed_in": "r²SCAN", "starting_structure": "a calculated one from the Alexandria database"}, "values": {"host_band_gap_eV": 3.93, "stable_charges": [0, -1, -2, -3], "further_charges_may_be_stable": true, "transition_levels": [{"charges": "0/-1", "above_valence_band_eV": null, "below_conduction_band_eV": null}, {"charges": "-1/-2", "above_valence_band_eV": null, "below_conduction_band_eV": null}, {"charges": "-2/-3", "above_valence_band_eV": 0.92, "below_conduction_band_eV": 3.01}]}, "ground_state": {"method": "r²SCAN", "program": "our DFT code", "energy_above_hull_meV_per_atom": 9, "magnetic_order": "none"}, "notes_on_the_results": {"notes": ["VASP then ran HSE06 on four of the defect's structures and on the perfect cell, with the atoms held. Those are the states that were stable in r²SCAN or might become so, with any other spin that lay lowest in PBEsol but that neither of the two could hold, and the hybrid hasn't tested any other charge. The valence-band top is the perfect cell's highest level, moved by r²SCAN's step from its k-point to the true top, and the gap of 3.9 eV is HSE06's by our DFT code. These values leave out spin–orbit coupling, which narrows the ground state's gap by 0.10 eV.", "A carrier that is widely spread in r²SCAN isn't shown to be localised in the hybrid. In so small a cell its exchange with itself and the size correction then make its level too deep, so that isn't settled. In our tests such acceptors came out 0.15 to 0.35 eV deeper than measured.", "As the Fermi level rises through the gap, the defect's charge goes from 0 to −1, then −2, then −3. (0/−1) isn't settled: at a charge of 0, a further hole may well be held like the one before it, but this method can't show by how much. (−1/−2) isn't settled, and came out 0.14 eV above the valence-band top and 3.79 eV below the conduction-band bottom. (−2/−3) lies 0.92 eV above the valence-band top and 3.01 eV below the conduction-band bottom. It isn't known whether the defect can turn positive.", "Counting from the valence-band top, the study from r²SCAN's energies, in the same gap, has (0/−1) not settled; (−1/−2) not settled; (−2/−3) at 0.94 eV. That study's energy at a charge of −2 isn't plain r²SCAN's, whose self-interaction tends to spread a carrier. The trapped hole's energy is taken from its orbital, as calculated in the same structure without that carrier. Not all of that study's levels are settled.", "At a charge of −3, it has 6 O at 2.08 Å, where W had 6 O at 1.92 Å. At a charge of −2, with one unpaired electron and 72% of the atoms' spin on one O, it has 6 O at 2.03 to 2.16 Å, where W had 6 O at 1.92 Å. At a charge of −1, with two unpaired electrons and 41% of the atoms' spin on two O, it has 6 O at 2.08 Å, where W had 6 O at 1.92 Å.", "At a charge of −1, HSE06 leaves a force of 1.4 eV/Å, net of any in the perfect cell, on an atom, so that state might gain up to some tenths of an eV by relaxing. With self-interaction taken out, the study in r²SCAN traps a hole 0.94 eV from the valence-band top, at a charge of −2. Methods can differ by half an eV or more on such a carrier, even on one structure.", "The remaining notes are on the crystal's structure and ground state.", "The crystal lies 9 meV per atom above another structure of this formula, one built by analogy with a form of Sc₂TeO₆, in space group P321."]}, "run_times": {"this_property": ["Our DFT code, r²SCAN single point (18 atoms, 75 k-points): 6 s on 4 vCPUs (AMD EPYC).", "Our DFT code, HSE06 single point with band energies (18 atoms, 75 k-points, bands at 3 k-points): 92 s on 16 vCPUs (AMD EPYC).", "Our DFT code, r²SCAN single point with band energies (18 atoms, 108 k-points, bands at 4 k-points): 9 s on 4 vCPUs (AMD EPYC).", "Our DFT code, r²SCAN DFPT Γ-point phonons, permittivity and Born charges with their ground state (18 atoms, 64 k-points, further k-points of its own for the field's response): 36 s on 16 vCPUs (AMD EPYC).", "pydefect, finite-size charge corrections, 22 runs: 2 to 4 s each on 4 vCPUs, summing to 60 s.", "Its runs, timed or not, include those on the perfect crystal, and the semilocal search for the defect's structures."]}}